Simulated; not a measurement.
{"formula": "Sb2Se3", "space_group": "C2/m", "property": "point defect", "of": {"defect": "N on Se's site", "site": ["Se", "4i", 0.1245, 0, 0.9616]}, "method": {"name": "r²SCAN+rVV10 supercell at one k-point, searched from several starting structures in PBEsol, corrected for its size, and set against HSE06's band edges", "program": "VASP 6.6.1, with our DFT code for the band edges and the permittivity, and pydefect 0.10.1 for the correction", "known_error": "Twenty-four acceptors' levels were 0.26 eV from measured ones on average, and mostly too deep; formation energies were 0.5 eV off for Schottky and Frenkel pairs, nearly all in halides, and a like calculation of neutral oxygen vacancies was 0.8 eV off."}, "notes": ["N₂ is taken as no richer than at 1000 K and 1 bar, and all else is at 0 K.", "Only the nearest neighbours are listed, so longer bonds may be left out.", "The remaining notes are on the crystal's structure and ground state.", "Without spin–orbit coupling, a narrow gap in r²SCAN+rVV10 of a compound of Sb, Te, Hg or Tl can be too wide as well as too narrow."], "caution": "Some of these results are doubtful; see the notes after them.", "structure": {"cell": {"a": 14.096, "b": 4, "c": 9.913, "beta": 96.68}, "sites": [["Sb", "4i", 0.1142, 0, 0.4524], ["Sb", "4i", 0.3044, 0, 0.8632], ["Se", "4i", 0.1245, 0, 0.9616], ["Se", "4i", 0.2761, 0, 0.3452], ["Se", "4i", 0.4689, 0, 0.7088]], "relaxed_in": "r²SCAN+rVV10", "starting_structure": "a guess, made by putting other elements into another crystal's structure, and relaxing or resizing it with learned potentials"}, "values": {"host_band_gap_eV": 0.83, "stable_charges": [0, -1], "transition_levels": [{"charges": "0/-1", "above_valence_band_eV": 0.0, "below_conduction_band_eV": 0.83, "kind": "shallow acceptor"}], "formation_energy_with_fermi_level_at_valence_band_top_eV": {"0": 2.87, "-1": 2.87}, "formation_energy_with_fermi_level_in_mid_gap_eV": 2.46, "growth_for_these_energies": {"favours_the_defect": "most", "chemical_potentials_from_elements_at_0_K_eV": {"N": -1.03, "Se": -0.46}, "in_equilibrium_with": ["N₂ gas at 1000 K and 1 bar", "elemental Sb"]}}, "ground_state": {"method": "r²SCAN+rVV10", "program": "our DFT code", "energy_above_hull_meV_per_atom": 16, "magnetic_order": "none"}, "notes_on_the_results": {"notes": ["Charges from +1 to −1 were calculated, in a supercell of 50 atoms whose images lie 9.9 Å apart. There, at one mean-value k-point, away from Γ, VASP relaxed twelve defect structures with PBEsol, and then, with r²SCAN+rVV10, the best at each charge that the defect held. A relaxation stops, often at its first step in the second functional, once it is predicted to gain under 4 meV more in the first or 8 meV in the second, and that gain is counted. One that runs out of steps may have up to 50 meV left. The size correction (after Kumagai and Oba) uses a static permittivity of 19 to 121 by axis. Of three sites it is on the one that is lowest at a charge of −1, by 0.06 and 0.30 eV in PBEsol. Its other charges were started only there, and on another site its levels may differ.", "Aligned by the mean electrostatic potential, HSE06's valence-band top lies 0.13 eV below r²SCAN+rVV10's, and its conduction-band bottom 0.11 eV above r²SCAN+rVV10's, whose gap is 0.59 eV with the supercell's settings. These values leave out spin–orbit coupling, which narrows the ground state's gap by 0.07 eV. Unless it is said below, a deep level stays put while those edges move, so its depth changes by that edge's shift.", "The level (0/−1) is shallow: no deeper state of its hole was found by a search that began in PBEsol, and a hydrogen-like model with a calculated band mass of 0.4 free-electron masses binds it by under 0.01 eV.", "At a charge of −1, it has 3 Sb at 2.11 Å, where Se had 3 Sb at 2.76 to 2.82 Å, and lies 0.9 Å off the site.", "With the Fermi level at the valence-band top, the formation energy is 2.96 eV at a charge of +1. By these runs that charge is never stable, and in a larger cell the defect may not keep it.", "The remaining notes are on the crystal's structure and ground state.", "The crystal lies 16 meV per atom above another structure of this formula, a measured one (COD 1537807) in space group Pnma, whose strongest bonds, judged by their lengths, form chains."]}, "run_times": {"this_property": ["Our DFT code, r²SCAN single point, 2 runs (10 atoms): 9 s (40 k-points) and 14 s (144 k-points) on 4 vCPUs (AMD EPYC).", "Our DFT code, r²SCAN single point with band energies (10 atoms, 96 k-points, bands at 141 k-points): 16 s on 16 vCPUs (AMD EPYC).", "Our DFT code, r²SCAN single point with band energies, 4 runs (10 atoms): from 12 s (96 k-points, bands at 10 k-points) to 18 s (96 k-points, bands at 39 k-points) on 4 vCPUs (AMD EPYC), summing to 61 s.", "Our DFT code, HSE06 single point with band energies (10 atoms, 60 k-points, bands at 7 k-points): 3.3 min on 16 vCPUs (AMD EPYC).", "Our DFT code, r²SCAN DFPT Γ-point phonons, permittivity and Born charges with their ground state (10 atoms, 144 k-points, further k-points of its own for the field's response): 2.8 min on 16 vCPUs (AMD EPYC).", "pydefect, finite-size charge corrections, 12 runs: 2 to 4 s each on 4 vCPUs (Intel Xeon), summing to 29 s.", "Its runs, timed or not, include those on the perfect crystal, and any on an element, but not those behind its hull of competing phases."]}}